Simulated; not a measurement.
{"formula": "SrGeTeO6", "space_group": "P312", "property": "band gap", "method": {"name": "HSE06, without phonons or spin–orbit coupling, but for the values that name the coupling", "program": "dft"}, "notes": ["HSE06's band edges were sought on its k-mesh, at points where the ground state's bands lie at or near their edges, and where its own levels pointed to a narrower gap. So a place that symmetry doesn't fix is usually taken from those bands, and is only rough.", "The change that spin–orbit coupling makes to the gap is from HSE06 made self-consistent with it.", "Coordinates of k are in the reciprocal axes of the conventional cell."], "structure": {"cell": {"a": 5.079, "c": 5.44}, "sites": [["Sr", "1a", 0, 0, 0], ["Ge", "1d", "1/3", "2/3", 0.5], ["Te", "1f", "2/3", "1/3", 0.5], ["O", "6l", 0.004, 0.3823, 0.6977]], "relaxed_in": "r²SCAN", "starting_structure": "a measured one from the Crystallography Open Database"}, "values": {"band_gap_eV": 5.13, "gap_type": "indirect", "valence_top_at": "near k = (0.25, 0, 0)", "conduction_bottom_at": "Γ", "least_direct_gap_eV": 5.32, "least_direct_gap_at": "Γ", "band_gap_with_spin_orbit_eV": 5.14, "least_direct_gap_with_spin_orbit_eV": 5.31}, "ground_state": {"method": "r²SCAN", "program": "dft", "energy_above_hull_meV_per_atom": 0, "band_gap_eV": 4.0, "band_gap_with_spin_orbit_eV": 4.0, "magnetic_order": "none"}, "notes_on_the_results": {"on_the_method": {"known_error": "In our tests on crystals other than halides to which it gave 4 to 6 eV, HSE06 missed 14 measured band gaps by 0.4 eV on average, nearly always too narrow, and 28 edges of absorption by as much, either way."}}, "run_times": {"this_property": ["HSE06 single point with band energies, 2 runs (9 atoms, bands at 1 k-point): 8 s (48 k-points) and 10 s (4×4×4 k-mesh) on 16 vCPUs (AMD EPYC).", "HSE06+SOC single point with band energies (9 atoms, 48 k-points, bands at 1 k-point): 40 s on 16 vCPUs (AMD EPYC).", "Together these used 15 vCPU-minutes."]}}